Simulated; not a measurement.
{"formula": "La3PO3", "space_group": "C2/m", "property": "spin–orbit splittings at the band edges", "method": {"name": "r²SCAN with spin–orbit coupling", "program": "dft", "known_error": "In our tests on 11 semiconductors with no atom heavier than tellurium, r²SCAN's split-off energies were typically 5% under the measured ones (in Carrier and Wei, arXiv:cond-mat/0403409), while its gaps are usually too narrow, and its spin splittings have had only one test against measurement (Sakano et al., arXiv:1205.3005)."}, "notes": ["The bands, and so the gap, were made self-consistent with spin–orbit coupling, with no atom moved.", "The crystal has an inversion, which with time reversal keeps every level twofold, so no band's spins are split.", "Coordinates of k are in the reciprocal axes of the conventional cell.", "The remaining notes are on the crystal's structure and ground state.", "The gap in r²SCAN is typically 20 to 30% too narrow, by our tests."], "structure": {"cell": {"a": 13.786, "b": 3.959, "c": 12.097, "beta": 118.63}, "sites": [["La", "4i", 0.1164, 0, 0.4542], ["La", "4i", 0.1286, 0, 0.8807], ["La", "4i", 0.3435, 0, 0.7921], ["P", "4i", 0.3707, 0, 0.3172], ["O", "4i", 0.0634, 0, 0.2097], ["O", "4i", 0.3126, 0, 0.5864], ["O", "4i", 0.3391, 0, 0.9923]], "relaxed_in": "r²SCAN", "starting_structure": "a calculated one from the Open Quantum Materials Database"}, "values": {"r²SCAN_gap_without_the_coupling_eV": 1.45, "r²SCAN_gap_with_the_coupling_eV": 1.45, "valence_top_at": "Γ", "conduction_bottom_at": "zone-boundary point k = (1, 0, 0)", "valence_spin_splitting_meV": 0, "valence_spin_splitting_coefficient_α_eV_Å": 0, "conduction_spin_splitting_meV": 0, "conduction_spin_splitting_coefficient_α_eV_Å": 0}, "ground_state": {"method": "r²SCAN", "program": "dft", "energy_above_hull_meV_per_atom": 50, "magnetic_order": "none"}, "notes_on_the_results": {"notes": ["Without the coupling, neither edge is a threefold level that lies clear of the other bands, so no split-off energy is given."]}, "run_times": {"this_property": ["r²SCAN+SOC single point with band energies (14 atoms, 36 k-points, with a search for the band edges over many further k-points): 23 s on 16 vCPUs (AMD EPYC)."]}}